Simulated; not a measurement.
{"formula": "NH4CaCl3", "space_group": "Pmc2_1", "property": "spin–orbit splittings at the band edges", "method": {"name": "r²SCAN with spin–orbit coupling", "program": "dft", "known_error": "In our tests on 11 semiconductors with no atom heavier than tellurium, r²SCAN's split-off energies were typically 5% under the measured ones (in Carrier and Wei, arXiv:cond-mat/0403409), while its gaps are usually too narrow, and its spin splittings have had only one test against measurement (Sakano et al., arXiv:1205.3005)."}, "notes": ["The bands, and so the gap, were made self-consistent with spin–orbit coupling, with no atom moved.", "Coordinates of k are in the reciprocal axes of the conventional cell.", "The remaining notes are on the crystal's structure and ground state.", "The gap in r²SCAN is typically 20 to 30% too narrow, by our tests."], "structure": {"cell": {"a": 5.451, "b": 7.391, "c": 7.371}, "sites": [["Ca", "2a", 0, 0.2504, 0], ["N", "2b", 0.5, 0.2745, 0.4932], ["H", "2b", 0.5, 0.2578, 0.3549], ["H", "2b", 0.5, 0.4111, 0.5185], ["H", "4c", 0.3444, 0.217, 0.5473], ["Cl", "2a", 0, 0.0764, 0.6729], ["Cl", "2a", 0, 0.4381, 0.3125], ["Cl", "2b", 0.5, 0.258, 0.021]], "relaxed_in": "r²SCAN", "starting_structure": "a calculated one from the Alexandria database"}, "values": {"r²SCAN_gap_without_the_coupling_eV": 5.7, "r²SCAN_gap_with_the_coupling_eV": 5.69, "valence_top_at": "near k = (0, 0.04, 0)", "conduction_bottom_at": "Γ", "valence_spin_splitting_meV": 5, "valence_spin_splitting_coefficient_α_eV_Å": 0.07, "conduction_spin_splitting_meV": 0, "conduction_spin_splitting_coefficient_α_eV_Å": "under 0.05"}, "ground_state": {"method": "r²SCAN", "program": "dft", "energy_above_hull_meV_per_atom": 0, "magnetic_order": "none"}, "notes_on_the_results": {"notes": ["Without the coupling, neither edge is a threefold level that lies clear of the other bands, so no split-off energy is given.", "Spins at the valence edge: the band's two branches lie 4.7 meV apart. The edge lies 0.035 Å⁻¹ from Γ, where time reversal makes them meet, and 1.2 meV higher than the band there. Near Γ they part by 2αk, with a linear coefficient α of 0.07 eV Å along [0 1 0] and next to nothing across it. The spins keep mostly to one axis, along [1 0 0]. Their component along it makes up 100% of their squared length, with each direction of k weighted by its splitting squared. Rashba's pattern makes up 48% of the spins' squared length, with the same weights.", "Spins at the conduction edge: the band's two branches lie within 1 meV of each other. Near Γ they have no splitting that is linear in k, or one with a coefficient under 0.05 eV Å."]}, "run_times": {"this_property": ["r²SCAN+SOC single point with band energies (18 atoms, 45 k-points, with a search for the band edges over many further k-points): 40 s on 16 vCPUs (AMD EPYC)."]}}